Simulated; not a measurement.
{"formula": "Nb(S2)(P2S6)", "space_group": "Cmce", "property": "large polarons", "method": {"name": "r²SCAN+rVV10, by Fröhlich's model and Feynman's solution of it, from the band masses, the Born charges and the vibrations at Γ, with the response to a field in r²SCAN", "program": "dft", "known_error": "In our tests on six simple semiconductors and halides, the electrons' coupling lay within 20% of the value that follows from measurements in five (listed by Devreese, arXiv:cond-mat/0004497) and was half of it in CuCl (whose measured phonon we took from memory), and holes, edges of d or f bands and compounds of Pb, Bi or Po weren't tested."}, "notes": ["Masses are in electron masses, at the polar phonons' energy from each band edge, and α is the Fröhlich coupling. The model leaves out short-range forces, which can trap a carrier whatever its α.", "Here k is in the reciprocal vectors of the cell that is given.", "The remaining notes are on the crystal's structure and ground state.", "A real form can lie above another if it is made at high pressure or temperature. DFT can also misrank two forms, as r²SCAN puts rutile above anatase, and hcp Co above bcc.", "The gap in r²SCAN+rVV10 is typically 20 to 30% too narrow, by our tests."], "caution": "Some of these results are doubtful; see the notes after them.", "structure": {"cell": {"a": 20.206, "b": 11.619, "c": 9.576}, "sites": [["Nb", "8d", 0.0705, 0, 0], ["P", "16g", 0.1889, 0.1862, 0.0162], ["S", "8f", 0, 0.014, 0.7845], ["S", "8f", 0, 0.143, 0.1253], ["S", "16g", 0.113, 0.1896, 0.8822], ["S", "16g", 0.1668, 0.0754, 0.1673], ["S", "16g", 0.2178, 0.1476, 0.5778]], "relaxed_in": "r²SCAN+rVV10", "starting_structure": "a measured one from the Crystallography Open Database"}, "values": {"electron_frohlich_coupling": null, "electron_polaron_binding_meV": null, "electron_polaron_mass_m_e": null, "hole_frohlich_coupling": null, "hole_polaron_binding_meV": null, "hole_polaron_mass_m_e": null, "mean_longitudinal_polar_phonon_meV": null}, "ground_state": {"method": "r²SCAN+rVV10", "program": "dft", "energy_above_hull_meV_per_atom": 10, "magnetic_order": "none"}, "notes_on_the_results": {"notes": ["A polar vibration is so soft that the coupling depends on small errors in the forces. The lowest polar one lies at 24 cm⁻¹, and its kinetic energy is 77% S, 12% P and 11% Nb. Adding (2.5 meV)² to the square of each vibration's energy changes the coupling by more than our limit of 8%.", "ε∞ is 4.77 and ε₀ is 5.95, and 1/ε∞ − 1/ε₀, as a mean over directions, is 0.0405. The longitudinal polar modes that screen most lie between 10 and 74 meV. One mean stands for them only roughly. Of all this, only ε∞ counts as a value.", "Electrons, at the zone-boundary point k = (1, 0, 0): the conductivity mass is 2.1, and α uses ⟨√m⟩² = 2.3. Summed over the polar modes, α is 1.28, and with a mean phonon of 37 meV the length √(ħ/2mω) is 6.6 Å. The polaron is bound by 48.5 meV, and its mass is 2.7. With the band's anisotropy, the coupling is taken to add to the polaron's mass as α = 1.41 would in a round band. By direction and band, the masses run from about 1.2 to 5.2 or more, so one mass stands for them only roughly. None of these numbers for the electrons counts as a value, since they rest on that soft vibration.", "Holes, at a point near k = (0, 0.43, 0): the conductivity mass is 2.0, and α uses ⟨√m⟩² = 14. Summed over the polar modes, α is 3.17, and with a mean phonon of 37 meV the length √(ħ/2mω) is 2.7 Å. The polaron is bound by 121 meV, and its mass is 3.2. With the band's anisotropy, the coupling is taken to add to the polaron's mass as α = 2.41 would in a round band. By direction and band, the masses run from about 5.4 to 23 or more, so one mass stands for them only roughly. The polaron's binding and mass are unsure, and α is rough, since the length is too short for a model that treats the crystal as a continuum. None of these numbers for the holes counts as a value, since they rest on that soft vibration, and since in some directions their band turns back short of the energy at which its mass is fitted, which can make the conductivity mass several times too light.", "The remaining notes are on the crystal's structure and ground state.", "The crystal lies 10 meV per atom above another structure of this formula, a measured one (COD 1536801) in space group P-4n2."]}, "run_times": {"this_property": ["r²SCAN+rVV10 finite-difference Γ-point phonons with their ground state (44 atoms, 16 k-points): 6.4 min on 16 vCPUs (AMD EPYC).", "r²SCAN DFPT permittivity and Born charges with their ground state (44 atoms, 16 k-points, further k-points of its own for the field's response): 50 s on 16 vCPUs (AMD EPYC).", "r²SCAN+rVV10 single point with band energies, 2 runs (44 atoms, 8 k-points): 42 s (bands at 56 k-points) and 74 s (bands at 98 k-points) on 16 vCPUs (AMD EPYC).", "Together these used 2.4 vCPU-hours."]}}